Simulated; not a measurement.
{"formula": "BaGe2O5", "space_group": "Cmce", "property": "point defect", "of": {"defect": "Cl on O's site", "site": ["O", "8e", 0.25, 0.2536, 0.25]}, "method": {"name": "DD-RSH-CAM supercell at one k-point, with the atoms held where r²SCAN left them after a search in PBEsol, and corrected for its size", "program": "VASP 6.6.1, with our DFT code for the band gap and the permittivities, and pydefect 0.10.1 for the correction", "known_error": "Seventeen donors' levels were 0.19 eV from measured ones on average, but the six deeper than 0.1 eV were 0.4 off and the worst 1.7."}, "notes": ["Only the nearest neighbours are listed, so longer bonds may be left out.", "The remaining notes are on the crystal's structure and ground state.", "The measured crystal that matches it was made under high pressure, and may be only metastable at normal pressure.", "The gap in r²SCAN is typically 20 to 30% too narrow, by our tests."], "caution": "Some of these results are doubtful; see the notes after them.", "structure": {"cell": {"a": 5.546, "b": 9.874, "c": 14.359}, "sites": [["Ba", "8f", 0, 0.1629, 0.0806], ["Ge", "8f", 0, -0.0041, 0.359], ["Ge", "8f", 0, 0.1721, 0.8176], ["O", "8e", 0.25, 0.2536, 0.25], ["O", "8f", 0, -0.0055, 0.2386], ["O", "8f", 0, 0.1676, 0.3989], ["O", "16g", 0.2437, 0.0903, 0.9063]], "relaxed_in": "r²SCAN", "starting_structure": "a measured one from the Crystallography Open Database"}, "values": {"host_band_gap_eV": 5.51, "stable_charges": [1, 0], "transition_levels": [{"charges": "+1/0", "above_valence_band_eV": 5.49, "below_conduction_band_eV": 0.02, "kind": "shallow donor"}]}, "ground_state": {"method": "r²SCAN", "program": "our DFT code", "energy_above_hull_meV_per_atom": 29, "magnetic_order": "none"}, "notes_on_the_results": {"notes": ["Charges from +1 to −1 were calculated, in a supercell of 96 atoms whose images lie 9.7 Å apart. There, at one mean-value k-point, away from Γ, VASP relaxed ten defect structures with PBEsol, and then, with r²SCAN, the best at each charge that the defect held. A relaxation stops, often at its first step in the second functional, once it is predicted to gain under 4 meV more in the first or 8 meV in the second, and that gain is counted. One that runs out of steps may have up to 50 meV left. The size correction (after Kumagai and Oba) uses a static permittivity of 11.1 to 14.9 by axis. Of three sites it is on the one that is lowest at a charge of +1, by 0.78 and 0.81 eV in PBEsol. Its other charges were started only there, and on another site its levels may differ. Of the four sites that O has, only three were calculated.", "VASP then ran DD-RSH-CAM on three of the defect's structures and on the perfect cell, with the atoms held. Those are the states that were stable in r²SCAN or might become so, and the hybrid hasn't tested any other charge. The valence-band top is the perfect cell's highest level, moved by r²SCAN's step from its k-point to the true top, and the gap of 5.5 eV is DD-RSH-CAM's by our DFT code. DD-RSH-CAM's share of exact exchange falls from 100% at short range to 26% at long range, which is the inverse of the crystal's electronic permittivity, and is half way between at 0.3 Å.", "As the Fermi level rises through the gap, the defect's charge goes from +1 to 0. (+1/0) is shallow: no deeper state of its electron was found, and a hydrogen-like model with a calculated band mass of 0.32 free-electron masses binds it by roughly 0.024 eV. No negative state was found to be stable in the gap (though the crossing (+1/−1) lies only 0.09 eV inside the conduction band).", "Counting from the valence-band top, the study from r²SCAN's energies, in HSE06's gap of 3.9 eV, has (+1/0) shallow, about 0.024 eV from the conduction-band bottom by a hydrogen-like model.", "At a charge of +1, it has 2 Ge at 2.30 Å, 4 O at 2.70 to 2.75 Å and 2 Ba at 3.05 Å, where O had 2 Ge at 1.84 Å, 2 O at 2.69 Å and 2 Ba at 2.94 Å, and lies 0.3 Å off the site.", "At a charge of −1, DD-RSH-CAM leaves a force of 0.7 eV/Å, net of any in the perfect cell, on an atom of a localised state that misses being stable by 0.20 eV, so that state might gain up to some tenths of an eV by relaxing.", "At a charge of −1 the extra electrons spread widely from each of the search's usual starting structures that settled in PBEsol, whose conduction band lies too low. So three distorted starting structures were relaxed again at a k-point where that band lies 0.78 eV higher. The lowest structure that kept those electrons localised was relaxed in r²SCAN at the usual k-point, and kept them there too.", "A shallow level's depth isn't the hybrid's own, since the model takes its mass and permittivity from the study in r²SCAN. In our tests on nine oxides of Zn, Cd or main-group metals, DD-RSH-CAM's gap was always wider than the measured one, by 0.7 eV on average. So this gap may be too wide, and levels may lie nearer one edge or both than is given."]}, "run_times": {"this_property": ["Our DFT code, r²SCAN DFPT permittivity and Born charges with their ground state (32 atoms, 50 k-points, further k-points of its own for the field's response): 62 s on 16 vCPUs (AMD EPYC).", "Our DFT code, RPA@r²SCAN dielectric matrix at one q-point with its ground state (32 atoms, 3 k-points, 1,640 empty bands, 150 eV screening cutoff): 60 s on 16 vCPUs (AMD EPYC).", "Our DFT code, DD-RSH-CAM single point (32 atoms, 32 k-points): 3.3 min on 16 vCPUs (AMD EPYC).", "Our DFT code, r²SCAN single point (32 atoms, 32 k-points): 18 s on 4 vCPUs (AMD EPYC).", "Our DFT code, HSE06 single point (32 atoms, 32 k-points): 2.7 min on 16 vCPUs (AMD EPYC).", "Our DFT code, r²SCAN single point with band energies (32 atoms, 54 k-points, bands at 4 k-points): 33 s on 4 vCPUs (AMD EPYC).", "Our DFT code, r²SCAN DFPT Γ-point phonons, permittivity and Born charges with their ground state (32 atoms, 50 k-points, further k-points of its own for the field's response): 3.4 min on 16 vCPUs (AMD EPYC).", "pydefect, finite-size charge corrections, 15 runs: 2 to 4 s each on 4 vCPUs (AMD EPYC), summing to 37 s.", "Its runs, timed or not, include those on the perfect crystal, and the semilocal search for the defect's structures."]}}